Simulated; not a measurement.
{"formula": "Nb2PdPt9", "space_group": "P4/mmm", "property": "orbital make-up of the electronic states", "method": {"name": "r²SCAN, with Löwdin's projections of the states", "program": "our DFT code", "known_error": "In our tests on 61 crystals, our DFT code and VASP agreed within 0.05 eV on a centre and 1 point on a share nine times in ten, but another choice of orbitals often changes a share by 10 to 60% of itself, and typically moves a centre by 0.1 eV, or by 0.3 for an early metal's d and 0.7 for a metal's p."}, "notes": ["Our DFT code projects the states on free atoms' orbitals, made orthogonal by Löwdin's method, and our own script averages over energy, so counts and shares are approximate.", "A shell's centre is the mean energy of the middle 80% of its filled states, over all its element's atoms, and its marks are the means around their 10% and 90% points. Its count includes its share of the bonds, so a formally empty shell has one too.", "Energies are from the Fermi level, and states are counted down to −12 eV, or −17 for Nb 4d. A shell may have gaps between its marks, so its centre is a mean and needn't be a level. Weight in a distant band can pull a mark far out, and the centre too.", "Densities of states are of both spins, and are converged to about 5%, except beside narrow peaks and in dips. Those at the Fermi level are averaged over about 0.1 eV, so beside a steep edge they take in its tail.", "The rest of the states lies in shells that aren't named, such as most elements' outer s, or in no orbital, as between the atoms. Most metals' empty p shells aren't projected on, so their neighbours' counts and shares take in part of that weight.", "These states are calculated without spin–orbit coupling, which would split Pt 5d."], "values": {"filled_shells": {"Nb 4d": {"electrons_per_atom": 4.0, "centre_eV": -3.98, "lower_mark_eV": -6.7, "upper_mark_eV": -1.0}, "Pd 4d": {"electrons_per_atom": 9.3, "centre_eV": -2.43, "lower_mark_eV": -5.1, "upper_mark_eV": -0.7}, "Pt 5d": {"electrons_per_atom": 8.9, "centre_eV": -3.78, "lower_mark_eV": -6.2, "upper_mark_eV": -1.1}}, "states_at_the_fermi_level_per_eV_per_atom": 0.57, "mean_states_per_eV_per_atom_in_ranges_from_the_fermi_level": {"−1.5 to 0 eV": 0.91, "−0.3 to 0 eV": 0.71, "0 to 0.3 eV": 0.35, "0 to 1.5 eV": 0.81}, "shares_at_the_fermi_level_percent": {"Pt 5d": 68, "Nb 4d": 12, "Pd 4d": 11, "the rest": 9}, "states_at_the_fermi_level_per_eV_per_atom_of_its_element": {"Nb 4d": 0.4, "Pd 4d": 0.77, "Pt 5d": 0.52}}, "structure": {"cell": {"a": 3.964, "c": 11.848}, "sites": [["Nb", "2g", 0, 0, 0.3244], ["Pd", "1a", 0, 0, 0], ["Pt", "1c", 0.5, 0.5, 0], ["Pt", "2e", 0, 0.5, 0.5], ["Pt", "2h", 0.5, 0.5, 0.3366], ["Pt", "4i", 0, 0.5, 0.1717]], "relaxed_in": "r²SCAN", "starting_structure": "a calculated one from the Alexandria database"}, "ground_state": {"method": "r²SCAN", "program": "our DFT code", "energy_above_hull_meV_per_atom": 6, "magnetic_order": "none"}, "notes_on_the_results": {"notes": ["Within 1.5 eV of the Fermi level the density of states, per eV and atom and averaged over about 0.1 eV, is highest (1.34) at +0.95 eV. Within 1.5 eV of the Fermi level it is lowest (0.27) at +0.25 eV."]}, "run_times": {"this_property": ["Our DFT code, r²SCAN single point with density of states (12 atoms, 243 k-points, 1,734-point k-mesh for the density of states): 25 s on 16 vCPUs (AMD EPYC)."]}}